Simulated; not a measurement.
{"formula": "Ca2Mg3Au2Ga", "space_group": "Cm", "property": "Bader charges", "method": {"name": "r²SCAN, with Bader's analysis of the density", "program": "our DFT code", "known_error": "In our tests on over 100 crystals, our DFT code's and VASP's mean charges of an element differed by 0.01 e in the median, and by about 0.3 e at most, in perchlorates, where our DFT code's match a calculation with all the electrons."}, "notes": ["Sites are numbered by element in the order of the structure's list, and are given only where an element's atoms differ by 0.05 e or more.", "A Bader charge is not an oxidation state: in a salt it's usually smaller, and in an alloy it also counts how the atoms share the space.", "Our own script averages the atoms' charges, and gives any maximum of the density on a bond between two like atoms of a non-metal or metalloid to those atoms.", "Electrons between the atoms, as in an electride, count as an atom's unless the density has a maximum there.", "The values leave out spin–orbit coupling."], "values": {"mean_charges_e": {"Ca": 1.35, "Mg": 1.12, "Au": -2.71, "Ga": -0.65}, "charges_of_unlike_sites_e": {"Mg1": 1.05, "Mg2": 1.32, "Mg3": 0.99, "Au1": -2.51, "Au2": -2.9}, "mean_basin_volumes_Å3": {"Ca": 15.4, "Mg": 12.4, "Au": 42.7, "Ga": 28.1}}, "structure": {"cell": {"a": 10.517, "b": 4.326, "c": 7.986, "beta": 91.17}, "sites": [["Ca", "2a", 0, 0, 0], ["Ca", "2a", 0.1205, 0, 0.5256], ["Mg", "2a", 0.4062, 0, 0.3152], ["Mg", "2a", 0.4073, 0, 0.707], ["Mg", "2a", 0.713, 0, 0.2001], ["Au", "2a", 0.2843, 0, 0.0036], ["Au", "2a", 0.8317, 0, 0.5169], ["Ga", "2a", 0.7045, 0, 0.816]], "relaxed_in": "r²SCAN", "starting_structure": "a calculated one from the Open Quantum Materials Database"}, "ground_state": {"method": "r²SCAN", "program": "our DFT code", "energy_above_hull_meV_per_atom": 52, "magnetic_order": "none"}, "run_times": {"this_property": ["Our DFT code, r²SCAN single point with Bader charges (8 atoms, 540 k-points): 23 s on 16 vCPUs (AMD EPYC)."]}}